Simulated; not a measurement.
{"formula": "MnGe4Se5", "space_group": "I4", "property": "lattice thermal conductivity", "of": {"temperature_K": 300}, "method": {"name": "harmonic phonons by finite displacements in r²SCAN", "program": "Our DFT code for the forces and phonopy 4.13 for the interpolation, with our own scripts for the force constants and sums", "known_error": "In our tests of r²SCAN, 11 of 136 crystals with a measured structure had an imaginary mode, and in 7 crystals whose lowest mode was at 20i to 73i cm⁻¹, VASP's lay within 9 cm⁻¹ of it."}, "notes": ["Its magnetic state has less symmetry than its space group, as has any distortion that comes with it, which can split modes, and where it makes two kinds of one named point, the softer is listed.", "Wavevectors q are in the reciprocal axes of the conventional cell. After ≡ comes the shortest equivalent one.", "The remaining notes are on the crystal's structure and ground state.", "r²SCAN can choose the wrong magnetic order, or give one to a crystal that really has none."], "caution": "The crystal's structure or ground state is in some doubt; see the notes after the results.", "structure": {"cell": {"a": 8.882, "c": 5.713}, "sites": [["Mn", "2a", 0, 0, 0], ["Ge", "8c", 0.1099, 0.2924, 0.4809], ["Se", "2a", 0, 0, 0.5217], ["Se", "8c", 0.1002, 0.2871, 0.0315]], "relaxed_in": "r²SCAN", "starting_structure": "a calculated one from the Alexandria database"}, "values": {"conductivity_W_per_m_K": null}, "ground_state": {"method": "r²SCAN", "program": "our DFT code", "energy_above_hull_meV_per_atom": 87, "magnetic_order": "antiferromagnetic"}, "notes_on_the_results": {"notes": ["No conductivity was calculated, since the Boltzmann equation needs every phonon to be real.", "There are imaginary modes at 1 of the 8 wavevectors that were calculated. The lowest calculated mode is 19i cm⁻¹ at the zone-boundary point q = (0, 0, 1) ≡ (1, 0, 0). It has 75% of its kinetic energy on Ge and 24% on Se, and moves the atoms mostly perpendicular to c. Ge moves furthest. So the crystal would probably distort at 0 K, unless zero-point motion prevents it. Heat can make such a structure stable, which harmonic phonons can't show.", "The remaining notes are on the crystal's structure and ground state.", "Without a U, the gap in r²SCAN of a compound with moments on an open d shell can be several times too narrow."]}, "run_times": {"this_property": ["Our DFT code, r²SCAN single point, 280 runs (spin-polarised): from 45 s (20 atoms, 144 k-points) to 2.9 min (40 atoms, 72 k-points) on 16 vCPUs (AMD EPYC), summing to 8.2 h.", "Our DFT code, PBEsol+U single point, 3 runs (20 atoms, spin-polarised): from 18 s (18 k-points, light settings) to 29 s (24 k-points) on 4 vCPUs (AMD EPYC), summing to 67 s.", "Our DFT code, PBEsol+U single point (20 atoms, 128 k-points, spin-polarised): 64 s on 16 vCPUs (AMD EPYC).", "Our DFT code, PBEsol+U relaxation, 3 runs (20 atoms, spin-polarised): from 58 s (60 k-points, 8 steps) to 71 s (60 k-points, 7 steps) on 16 vCPUs (AMD EPYC), summing to 3.3 min.", "Our DFT code, PBEsol+U search for the lowest filling of the orbitals (20 atoms, 8 k-points, spin-polarised, light settings): 17 s on 4 vCPUs (AMD EPYC).", "Our DFT code, PBEsol+U single point with band energies, 5 runs (20 atoms, 120 k-points, spin-polarised): from 60 s (bands at 45 k-points) to 2.3 min (bands at 185 k-points) on 16 vCPUs (AMD EPYC), summing to 8.3 min.", "Our DFT code, PBEsol+U DFPT permittivity and Born charges with their ground state (20 atoms, 120 k-points, 245-point k-mesh for the density and further k-points of its own for the field's response, spin-polarised): 27 min on 32 vCPUs (Intel Xeon).", "phonopy, phonon spectrum and thermal properties from given force constants (10 atoms): 4 s on 4 vCPUs (Intel Xeon).", "phonopy, phonon density of states from given force constants (10 atoms): 3 s on 4 vCPUs (AMD EPYC).", "Together these used 149 vCPU-hours."]}}